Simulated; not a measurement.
{"formula": "Zr5Sn", "space_group": "Cmmm", "property": "plasma frequency and Fermi velocity", "method": {"name": "r²SCAN", "program": "The DFT code and BoltzTraP2 26.3.1", "known_error": "In our tests on 28 metals, its plasma frequencies missed the measured ones by 13% in the median and were mostly too high, most of all in the magnets Fe and FeSn, at 1.7 and 2.6 times the measured."}, "notes": ["BoltzTraP2 interpolated the bands from 1717 irreducible k-points. The sums over the Fermi surface are at 300 K, without spin–orbit coupling. The plasma frequency is Drude's, unscreened. All electrons are taken to have one mean free path λ, which isn't calculated. Correlations that make electrons heavier are left out."], "caution": "The crystal's structure or ground state is in some doubt; see the notes after the results.", "values": {"plasma_frequency_eV": 2.87, "rms_fermi_velocity_1e5_m_per_s": 2.95, "resistivity_times_mean_free_path_1e-16_ohm_m2": 18.3, "lowest_plasma_frequency_eV": 2.52, "highest_plasma_frequency_eV": 3.05, "resistivity_times_mean_free_path_along_best_axis_1e-16_ohm_m2": 16.1, "resistivity_times_mean_free_path_along_worst_axis_1e-16_ohm_m2": 25.1}, "structure": {"cell": {"a": 4.399, "b": 14.253, "c": 4.352}, "sites": [["Zr", "2a", 0, 0, 0], ["Zr", "4i", 0, 0.3334, 0], ["Zr", "4j", 0, 0.1683, 0.5], ["Sn", "2c", 0.5, 0, 0.5]], "relaxed_in": "r²SCAN", "starting_structure": "a calculated one from the Alexandria database"}, "ground_state": {"method": "r²SCAN", "program": "dft", "energy_above_hull_meV_per_atom": 33, "magnetic_order": "none"}, "notes_on_the_results": {"notes": ["The plasma frequency is 3.05 eV along a, 3.01 along c and 2.52 along b, with a root mean square of 2.87. On their own k-mesh, these sums have 0.83 states per eV and atom at the Fermi level.", "The resistivity times λ is 16.1 × 10⁻¹⁶ Ω m² along c, 16.3 along a and 25.1 along b, with a harmonic mean of 18.3.", "The remaining notes are on the crystal's structure and ground state.", "Learned potentials relaxed some other structures of this formula and put them higher, and DFT didn't calculate them, so one may still be lower."]}, "run_times": {"this_property": ["r²SCAN single point with band energies (6 atoms, 336 k-points, bands at 110 k-points): 15 s on 4 vCPUs (AMD EPYC).", "r²SCAN single point with band energies, 6 runs (6 atoms, 336 k-points): from 8 s (bands at 660 k-points) to 22 s (bands at 1,717 k-points) on 16 vCPUs (AMD EPYC), summing to 74 s.", "BoltzTraP2, band interpolation and Boltzmann transport, 4 runs (6 atoms, 6 bands): from 4 s (110 irreducible k-points) to 19 s (1,717 irreducible k-points) on 4 vCPUs (Intel Xeon), summing to 35 s.", "Together these used 23 vCPU-minutes."]}}